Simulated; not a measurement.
{"formula": "Y5Nb2O12", "space_group": "C2/m", "property": "a calculation that gave no result", "of": {"calculation": "a fit to the energies of spin orders", "settings": {"transition": "Néel"}}, "method": {"name": "a fit to the energies of spin orders, for the crystal as relaxed in r²SCAN", "program": "The DFT code for the ground state"}, "notes": ["The remaining notes are on the crystal's structure and ground state.", "r²SCAN can choose the wrong magnetic order, or give one to a crystal that really has none."], "caution": "The crystal's structure or ground state is in some doubt; see the notes after the results.", "structure": {"cell": {"a": 12.321, "b": 5.88, "c": 7.391, "beta": 107.57}, "sites": [["Y", "2a", 0, 0, 0], ["Y", "4i", 0.3021, 0, 0.1372], ["Y", "4i", 0.3095, 0, 0.6753], ["Nb", "4h", 0, 0.2368, 0.5], ["O", "4i", 0.0008, 0, 0.3043], ["O", "4i", 0.4993, 0, 0.6903], ["O", "8j", 0.1541, 0.2509, 0.074], ["O", "8j", 0.1652, 0.2652, 0.5846]], "relaxed_in": "r²SCAN", "starting_structure": "a calculated one from the Alexandria database"}, "ground_state": {"method": "r²SCAN", "program": "dft", "energy_above_hull_meV_per_atom": 17, "magnetic_order": "antiferromagnetic"}, "notes_on_the_results": {"notes": ["The calculation in r²SCAN gave no ordering temperature. The couplings were to be fitted to the energies of collinear orders. 15 runs were made, in cells of up to 38 atoms, of which 6 are left out, for moments that changed their sizes or directions. The k-meshes have 36 to 72 points. That leaves too few to fix the couplings, so there are no values. Spins that turn over or change size with their order don't follow a Heisenberg model.", "The remaining notes are on the crystal's structure and ground state.", "Where a spin is spread over several atoms, as here, the gap in r²SCAN was typically about half of HSE06's in our tests."]}, "run_times": {"this_calculation": ["r²SCAN single point, 22 runs (spin-polarised): from 13 s (19 atoms, 72 k-points) to 72 s (38 atoms, 48 k-points) on 16 vCPUs, summing to 11 min."]}}